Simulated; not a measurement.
{"step": "SiH2F2* → SiHF2* + H*", "face": "Rh(100)", "about": "Part of a network of reactions for the thermal atomic layer deposition of Rh on itself. The slab was cut from the crystal at rev-vdW-DF2's lattice (a = 3.811 Å), and is 7.6 Å thick, with its lowest 60% of atoms held. In rev-vdW-DF2 its surface energy is 14% above that of the lowest face that was tried, (111). In rev-vdW-DF2's tests of this slab with Cl, CO and an adatom, a finer k-mesh than the energies' moved an energy of adsorption by up to 0.01 eV (0.6%), a wider cell (where the site was the same) by 0.007 eV (0.4%), and more held layers by 0.02 eV (1.1%), where the percentages are of those energies' mean size.", "method": "Plane-wave PAW DFT in our DFT code. rev-vdW-DF2 made the structures and vibrations, from starts that learned potentials proposed, and r²SCAN+rVV10, optB88-vdW and RPBE are single points on those structures. optB88-vdW is close kin to rev-vdW-DF2, so their agreement shows little, and RPBE has no dispersion, so it binds large fragments too weakly. A star marks what is adsorbed. Each fragment is alone in its cell on a clean face, where a film that grows is crowded and rough. Energies are electronic, with no zero-point energy unless they say so. The slab is Rh80, with its lowest 48 atoms held, in a cell of 1.16 nm² by 25 Å, with a dipole correction. Its k-mesh is 2×2 shifted for structures and 3×3 for energies, which are extrapolated from a Gaussian smearing of 0.2 eV. Each energy had a search for lower electronic states. rev-vdW-DF2's also tested for a magnet, and the other methods have spin only where it found one. Wavenumbers are with the slab held still, so by the reduced mass the stretch of a bond to one of its atoms is too low, by up to about half where that atom is much the lighter. Reactants and products are each at their lowest found, and apart, from runs that aren't among those timed here. For a metal complex that any cycle doses, a whole silane, H2, O2, O3 and N2O, that is only among the forms in which it lands from the gas. Free molecules and solids were relaxed in rev-vdW-DF2 too, in cells and meshes of their own, and each method has one cutoff for them and the slab. Atoms count as bonded within 1.22 times the sum of their covalent radii plus 0.1 Å, and hollows of different stacking aren't told apart.", "search": "The learned potential PET-MAD began 18 scans and 40 guesses with the bonds half made, and refined the lowest, which it also tried at 24 other places. Another learned potential climbed from 32 copies of the lowest tops. DFT tried 3 of the lowest paths, and a lower one may exist. Moves between sites and conformers are taken to be faster than the step. One calculator jumped between all these structures, which is the likely cause of any warning on its trajectory's energy.", "known_errors": ["Against 15 barriers of small molecules on Ru, Rh, Ir and NiAl, derived from measurements (three are those of functionals that match molecular beams, one of them RPBE), the mean absolute error was 0.41 eV (46% of the mean size) in rev-vdW-DF2, 0.50 (55%) in r²SCAN+rVV10, 0.35 (39%) in optB88-vdW and 0.16 (18%) in RPBE. On average rev-vdW-DF2 put the 7 from the gas 0.56 eV (77%) too low, the 5 splittings on the surface 0.29 eV (31%) too low and the 3 recombinations 0.28 eV (22%) too high. In rev-vdW-DF2, 29 differences between them of over 0.2 eV (0.87 on average) were 58% off, and 86% had the right sign. So rev-vdW-DF2 missed our pass mark (0.2 eV and 25%, with differences under 50% off and 85% right in sign). RPBE met it. Trends between faces are barely tested. No measured case had a halogen, a precursor or a large ligand, or was on Mo or a silicide.", "A random 162 steps were searched again on PET-MAD alone, about three times as hard and from another seed. In rev-vdW-DF2 its top was over 0.1 eV lower (about 14% of a typical barrier) in 24, and that much higher in 11. Only 10 of the lower ones were converged saddles that lead to the products, and those were at most 0.5 eV lower.", "As a test of the program alone, VASP made r²SCAN+rVV10 single points on the same structures for 1099 steps of smaller fragments without spin. Its barriers differed from our DFT code's by a mean 0.004 eV (0.6% of their mean size), and by at most 0.03."], "outcome": "In DFT a rough band between a minimum of the reactants and one of the products showed no saddle above both, so the top is the highest minimum on it.", "top_above_the_free_molecule_eV": {"rev-vdW-DF2": -0.19, "r²SCAN+rVV10": -0.3, "optB88-vdW": -0.27, "RPBE": 0.12, "range": "0.42 eV, 191% of their mean size (0.11 eV without RPBE)", "signs": "differ, but only by RPBE's"}, "rates": {"about": "By transition-state theory, at kT/h over the highest in free energy of the top and the two sides, with no tunnelling, diffusion or count of equivalent paths. Where two fragments meet, a constant is per site, and is to be multiplied by both coverages. The adsorbate's atoms vibrate harmonically on a rigid slab, with imaginary modes and those under 50 cm⁻¹ raised to that, which understates the entropy of what is loosely bound.", "°C": [200, 300, 400], "backward": {"rev-vdW-DF2_zero_point_change_to_the_top_eV": 0.08, "rev-vdW-DF2_prefactor_over_the_top_at_300_°C_per_s": "1.8e+14", "log10_rate_constant_per_s": {"rev-vdW-DF2": [-2.2, 0.7, 2.8], "r²SCAN+rVV10": [-4.9, -1.5, 0.9], "optB88-vdW": [-1.2, 1.6, 3.5], "RPBE": [1.7, 4.0, 5.6], "range": [6.6, 5.5, 4.7], "range_without_RPBE": [3.7, 3.1, 2.6]}}}, "in_rev-vdW-DF2": {"apart": {"SiHF2*": "Si to 1 Rh", "H*": "H to 2 Rh"}, "along_the_path": {"before": {"eV_against_the_top_on_the_structures_mesh": 0.0, "parting_Si2–H3_Å": 1.48, "bonded": "no bond to the slab"}, "top": {"eV_against_the_top_on_the_structures_mesh": 0.0, "parting_Si2–H3_Å": 1.48, "bonded": "no bond to the slab"}, "after": {"eV_against_the_top_on_the_structures_mesh": -1.41, "parting_Si2–H3_Å": 2.98, "bonded": "Si to 1 Rh; H to 2 Rh"}}, "at_the_top": {"bonds_to_the_slab_Å": "none, and the nearest contact is 3.00 Å", "own_bonds_Å": {"F1–Si2": 1.6, "Si2–H3": 1.48, "Si2–H4": 1.48, "Si2–F5": 1.6}, "bader_charge_e": -0.04, "bader_charges_e": {"F1": -0.87, "Si2": 3.0, "H3": -0.65, "H4": -0.65, "F5": -0.87}, "work_function_eV": {"clean": 5.37, "with_it": 4.77}, "largest_move_of_a_slab_atom_Å": 0.01, "wavenumbers_cm-1": "24i 20 23 29 46 50 296 682 708 816 857 920 954 2220 2236", "structure_Å": "F1 0.00 0.00 3.02; Si2 -1.27 0.29 3.95; H3 -0.96 1.47 4.79; H4 -1.60 -0.95 4.69; F5 -2.51 0.67 3.01"}}, "notes": ["SiH2F2* has no energy, as it relaxed to SiF2* + 2 H*."], "doubts": ["Some of these results are doubtful; see the notes after them."], "notes_on_the_results": {"doubts": ["On PET-MAD the molecule broke as it landed in 108 of 112 tries, so it probably also has a faster way to split than this one."]}, "run_times": ["a search for a fragment's poses with the learned potential PET-MAD (85 atoms): 974 s on 16 vCPUs (AMD EPYC).", "a search for a step's saddles with the learned potential PET-MAD (85 atoms): 1,565 s on 16 vCPUs (AMD EPYC).", "rev-vdW-DF2 search for a saddle and its ends in our DFT code, with the learned potential PET-MAD choosing the steps (85 atoms): 5,314 s on 16 vCPUs (Intel Xeon).", "rev-vdW-DF2 relaxation of a slab in our DFT code (80 atoms): 67 s on 16 vCPUs (Intel Xeon).", "rev-vdW-DF2 single point on a slab in our DFT code, with a search for lower electronic states, 3 runs (80 to 85 atoms): 36 to 509 s each on 16 vCPUs (AMD EPYC).", "r²SCAN+rVV10 single point on a slab in our DFT code, with a search for lower electronic states, 2 runs (80 to 85 atoms): 157 to 288 s each on 16 vCPUs (AMD EPYC).", "optB88-vdW single point on a slab in our DFT code, with a search for lower electronic states, 2 runs (80 to 85 atoms): 129 to 354 s each on 16 vCPUs (Intel Xeon).", "RPBE single point on a slab in our DFT code, with a search for lower electronic states, 2 runs (80 to 85 atoms): 96 to 153 s each on 16 vCPUs (Intel Xeon).", "searches for saddles and their ends with a learned potential, and not DFT (85 atoms): 21 s on one shared H100.", "rev-vdW-DF2 force constants of an adsorbate by finite differences in our DFT code (85 atoms): 1,092 s on 16 vCPUs (Intel Xeon)."]}